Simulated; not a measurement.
{"formula": "CoSbO4", "space_group": "Cmmm", "property": "band gap", "method": {"name": "HSE06, without phonons or spin–orbit coupling, but for the values that name the coupling", "program": "dft", "known_error": "In our tests on eight compounds of Cr, Fe, Co or Ni without moments, HSE06's gap was always wider than the measured one, by 0.5 to 2.3 eV, about as much as it lay above plain r²SCAN's."}, "notes": ["If this gap lies between the filled and the empty d levels of Co, HSE06 may overstate it, since in pyrite it sets such levels over 1 eV farther apart than GW does (Zhang and Jiang, 2021, Front. Chem. 9, 747972).", "The change that spin–orbit coupling makes to the gap is from HSE06 made self-consistent with it.", "Coordinates of k are in the reciprocal axes of the conventional cell."], "caution": "The crystal's structure or ground state is in some doubt; see the notes after the results.", "structure": {"cell": {"a": 6.268, "b": 6.355, "c": 3.055}, "sites": [["Co", "2a", 0, 0, 0], ["Sb", "2c", 0.5, 0, 0.5], ["O", "4h", 0.1881, 0, 0.5], ["O", "4i", 0, 0.2995, 0]], "relaxed_in": "r²SCAN+U (U = 2.3 eV on Co)", "starting_structure": "a calculated one from the Open Quantum Materials Database"}, "values": {"band_gap_eV": 2.29, "gap_type": "direct", "valence_top_at": "zone-boundary point k = (0, 1, 0)", "conduction_bottom_at": "zone-boundary point k = (0, 1, 0)", "least_direct_gap_eV": 2.29, "band_gap_with_spin_orbit_eV": 2.31, "least_direct_gap_with_spin_orbit_eV": 2.31}, "ground_state": {"method": "r²SCAN+U", "program": "dft", "energy_above_hull_meV_per_atom": 66, "band_gap_eV": 1.03, "band_gap_with_spin_orbit_eV": 1.04, "magnetic_order": "none"}, "notes_on_the_results": {"notes": ["The remaining notes are on the crystal's structure and ground state.", "Another structure of this formula, one built by analogy with a form of RhSbO₄, in space group I4_1md, lies 36 meV per atom below the crystal."]}, "run_times": {"this_property": ["HSE06 single point (6 atoms, 216 k-points): 7 s on 16 vCPUs (AMD EPYC).", "r²SCAN single point, 2 runs (6 atoms): 7 s (144 k-points) and 8 s (600 k-points) on 4 vCPUs (AMD EPYC).", "r²SCAN single point with band energies, 2 runs (6 atoms, 350 k-points): 4 s (bands at 4 k-points) and 8 s (bands at 283 k-points) on 4 vCPUs (AMD EPYC).", "HSE06 single point with band energies (6 atoms, 216 k-points, bands at 1 k-point): 9 s on 16 vCPUs (AMD EPYC).", "r²SCAN+SOC single point with band energies (6 atoms, 180 k-points, with a search for the band edges over many further k-points): 7 s on 16 vCPUs (AMD EPYC).", "HSE06+SOC single point (6 atoms, 216 k-points): 25 s on 16 vCPUs (AMD EPYC).", "Together these used 15 vCPU-minutes.", "Of these, the runs added for a hybrid functional (methods run: HSE06) used 1.9 vCPU-minutes.", "Of these, the runs added for HSE06 with spin–orbit coupling (methods run: r²SCAN, HSE06, r²SCAN+SOC, HSE06+SOC) used 13 vCPU-minutes.", "A calculation may also rest on runs that weren't added for it."]}}